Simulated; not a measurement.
{"formula": "Mn5Rh", "space_group": "Amm2", "property": "magnetocrystalline anisotropy and orbital moments", "method": {"name": "r²SCAN with spin–orbit coupling, in the projected form, by second variation, summed by tetrahedra, without the spins' canting", "program": "dft", "known_error": "On 20 ferromagnetic metals in our tests, given their measured structures and orders, it had the measured easy direction for 16 and the anisotropy constant within a factor of two for 10, but another order can reverse its sign. r²SCAN has no unique form for spins that can tilt. On 60 random magnets with small cells, in the DFT code but with smearing, older PAW data and coarser k-meshes, the spin–orbit part in its multicollinear form, which we trust less, differed from the projected form's by a median of 21%, and had the other sign for 6."}, "notes": ["The remaining notes are on the crystal's structure and ground state.", "r²SCAN can give a metal moments that are too large, or that the real one lacks, and can choose the wrong order.", "r²SCAN's large moments on Mn made several metals' volumes over 5% too large in our tests."], "caution": "The crystal's structure or ground state is in some doubt; see the notes after the results.", "structure": {"cell": {"a": 4.436, "b": 8.377, "c": 4.603}, "sites": [["Mn", "2a", 0, 0, 0], ["Mn", "4d", 0, 0.1661, 0.4726], ["Mn", "4e", 0.5, 0.1701, 0.86], ["Rh", "2b", 0.5, 0, 0.3638]], "relaxed_in": "r²SCAN", "starting_structure": "a guess, made by putting other elements into a known structure and scaling its cell"}, "values": {"anisotropy_constant_MJ_per_m3": 0.17, "anisotropy_energy_meV_per_magnetic_atom": 0.018, "easy_axis": "c", "hard_axis": "a", "direction_is_clear_of_the_k_point_error": true, "orbital_moments_μB": {"spins along c": {"Mn3": 0.008, "Mn1": 0.011, "Mn2": 0.011, "Rh": 0.013}, "spins along b": {"Mn3": 0.008, "Mn1": 0.018, "Mn2": 0.008, "Rh": 0.013}}}, "ground_state": {"method": "r²SCAN", "program": "dft", "energy_above_hull_meV_per_atom": 37, "magnetic_order": "antiferromagnetic"}, "notes_on_the_results": {"notes": ["In the calculated order, spins are opposed in all of the Mn1–Mn2 pairs at 2.58 Å and in all of the Mn2–Mn3 pairs at 2.66 Å. An element's sites are numbered as they come in the structure. The real crystal's pattern can be another.", "Spin–orbit coupling is added to the collinear state by second variation. In r²SCAN the spin moments within atomic spheres are Mn3 ±3.76, Mn1 ±3.72, Mn2 ±3.70, Rh ±0.31 μB. The magnetic atoms are taken to be those of Mn3, Mn1 and Mn2.", "The easiest direction is c. Spins along b cost 0.0181 meV per magnetic atom more, and along a, the hardest, 0.0591. The barrier between the first two is K = 0.170 MJ/m³, to within about 0.038 from the k-points and how they are summed.", "In meV per magnetic atom, the energy along b less that along c is made of +0.075 from spin–orbit coupling in second variation with smearing, +0.003 from removing the smearing and −0.060 from the dipolar fields between the atoms (without a sample's shape). Half the change in each element's spin–orbit energy is Mn −0.006, Rh +0.073. That splits what two elements cause together equally between them, and would add up to the first part if second order were exact.", "Orbital moments are means over a site's atoms, projected on orthogonalised (Löwdin) atomic orbitals, in second variation, and positive where parallel to the atom's spin.", "The dipolar part is summed over the spin density of the run without spin–orbit coupling. It leaves out each atom's field on itself, taking an atom to be all the points that lie nearest to it.", "In its projected form, r²SCAN sees the spin density only along the direction that is being tested, so a tilt of the spins away from that direction has no exchange field. Symmetry lets the spins cant when they lie along some of these directions. The projected form leaves out the energy of that canting, which can exceed the whole anisotropy, and reverse its sign.", "The finest k-mesh has 1,728 points. The directions' energies are summed on it by tetrahedra, which have no smearing but converge more slowly with the k-mesh. The density, the spin and orbital moments and the elements' shares have a Gaussian smearing of 0.1 eV. The PAW data and the cutoff, of 528 eV, are the defaults of the DFT code.", "The anisotropy is for 0 K, and includes the dipolar energy. We haven't tested the orbital moments against measurements. The anisotropy belongs to the distorted crystal, and can be quite different in space group P-62m, with which the relaxation began.", "The remaining notes are on the crystal's structure and ground state.", "The crystal's relaxation began in space group P-62m with 6 atoms in the primitive cell, and didn't keep that symmetry.", "Another structure of this formula, one from Alexandria in space group Cmmm, lies 15 meV per atom below the crystal."]}, "run_times": {"this_property": ["r²SCAN single point (12 atoms, 216 k-points, spin-polarised): 37 s on 4 vCPUs (Intel Xeon).", "NumPy and SciPy, dipolar sum over the spin density: 6 s on 4 vCPUs (Intel Xeon).", "r²SCAN single point with force-theorem magnetic anisotropy, continued from the converged state (12 atoms, 216 k-points, 1,728-point k-mesh for the non-self-consistent bands, spin-polarised): 12 min on 4 vCPUs (Intel Xeon).", "Together these used 52 vCPU-minutes."]}}